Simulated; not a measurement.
{"formula": "K2PdBr2Cl4", "space_group": "I4/mmm", "property": "effective masses", "method": {"name": "r²SCAN+rVV10 without spin–orbit coupling or phonons, as the bare bands' conductivity masses, averaged over each edge's carriers at 300 K", "program": "The DFT code and BoltzTraP2 26.3.1"}, "notes": ["A carrier's mass is the harmonic mean over directions.", "The distance to the next band is the least at one k-point, among the states within 0.1 eV of the edge.", "Spin–orbit coupling splits a degenerate valence top, and can make the holes' density-of-states mass lighter.", "Coordinates of k are in the reciprocal axes of the conventional cell."], "caution": "Some of these results are doubtful; see the notes after them.", "structure": {"cell": {"a": 6.951, "c": 9.818}, "sites": [["K", "4d", 0, 0.5, 0.25], ["Pd", "2a", 0, 0, 0], ["Br", "4e", 0, 0, 0.2516], ["Cl", "8h", 0.2366, 0.2366, 0]], "relaxed_in": "r²SCAN+rVV10", "starting_structure": "a calculated one from the Alexandria database"}, "values": {"electron_mass_mₑ": 0.55, "electron_masses_by_direction_mₑ": {"in the ab plane": 0.63, "along c": 0.43}, "electron_density_of_states_mass_mₑ": 0.58, "effective_density_of_conduction_states_at_300_K_per_cm3": 1.1e+19, "conduction_bottom_at": "zone-boundary point k = (0, 0, 1)", "distance_to_the_next_conduction_band_eV": 0.98, "hole_mass_mₑ": 1.4, "hole_masses_by_direction_mₑ": {"in the ab plane": 2.0, "along c": 0.83}, "hole_density_of_states_mass_mₑ": 4.1, "effective_density_of_valence_states_at_300_K_per_cm3": 2.1e+20, "valence_top_at": "Γ", "distance_to_the_next_valence_band_eV": 0.0}, "ground_state": {"method": "r²SCAN+rVV10", "program": "dft", "energy_above_hull_meV_per_atom": 6, "magnetic_order": "none"}, "notes_on_the_results": {"notes": ["Two bands meet at the valence top, to within 5 meV.", "The gap of these bands, 0.78 eV, is well under HSE06's with spin–orbit coupling, 1.48, so their edges may be other states than the real ones, or have other shapes.", "The remaining notes are on the crystal's structure and ground state.", "In our tests on compounds of Rh, Ir, Pd, Pt or Au with oxygen or a halogen, so narrow a gap in r²SCAN+rVV10 was typically 45 to 65% narrower than HSE06's, which may itself be too wide."], "on_the_method": {"known_error": "These bands' gap is far from HSE06's, which our tests don't cover, and a light band's mass can then be off by a factor of two or more."}}, "run_times": {"this_property": ["r²SCAN+rVV10 single point with band energies, 2 runs (9 atoms, 5×5×5 k-mesh): 8 s (bands at 19 k-points) and 12 s (bands at 30 k-points) on 4 vCPUs (Intel Xeon).", "r²SCAN+rVV10 single point with band energies, 4 runs (9 atoms, 5×5×5 k-mesh): from 8 s (bands at 248 k-points) to 11 s (bands at 320 k-points) on 16 vCPUs (Intel Xeon), summing to 40 s.", "BoltzTraP2, band interpolation and Boltzmann transport (9 atoms, 5 bands, 424 irreducible k-points): 9 s on 4 vCPUs (AMD EPYC).", "Together these used 13 vCPU-minutes."]}}